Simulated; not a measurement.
{"formula": "V2MoAl", "space_group": "P4/mmm", "property": "magnetic ordering temperature, exchange couplings and magnons", "method": {"name": "r²SCAN linear response, with a classical Monte Carlo", "program": "The DFT code and UppASD 6.0.2"}, "notes": ["The spins are turned slightly, with all the electrons free to relax, and the energy is mapped on E = −Σ J e·e over pairs of unit vectors, so a positive J favours parallel spins.", "The Curie–Weiss temperature is much rougher than an ordering temperature, and can have the wrong sign where couplings compete.", "A coupling's neighbours are the number of such pairs that an atom of its first site has, on average.", "The remaining notes are on the crystal's structure and ground state.", "r²SCAN can give a metal moments that are too large, or that the real one lacks, and can choose the wrong order."], "caution": "Some of these results are doubtful; see the notes after them.", "structure": {"cell": {"a": 4.23, "c": 3.214}, "sites": [["V", "2e", 0, 0.5, 0.5], ["Mo", "1a", 0, 0, 0], ["Al", "1c", 0.5, 0.5, 0]], "relaxed_in": "r²SCAN", "starting_structure": "a calculated one from the Alexandria database"}, "values": {"neel_temperature_K": 591, "mean_field_temperature_K": 735, "curie_weiss_temperature_K": 395, "model_keeps_the_order": true, "magnon_bandwidth_meV": 483, "fastest_magnon_speed_km_per_s": 70, "mean_spins_with_what_they_induce_μB": {"V": 0.93}, "chief_couplings": [{"pair": "V–V", "distance_Å": 2.99, "neighbours": 4, "spins": "opposed", "J_meV": -22.9}, {"pair": "V–V", "distance_Å": 3.21, "neighbours": 2, "spins": "opposed", "J_meV": -2.0}, {"pair": "V–V", "distance_Å": 4.23, "neighbours": 4, "spins": "parallel", "J_meV": 6.5}, {"pair": "V–V", "distance_Å": 4.39, "neighbours": 8, "spins": "parallel", "J_meV": 10.3}, {"pair": "V–V", "distance_Å": 5.31, "neighbours": 4, "spins": "opposed", "J_meV": 11.2}, {"pair": "V–V", "distance_Å": 5.31, "neighbours": 4, "spins": "opposed", "J_meV": -1.0}, {"pair": "V–V", "distance_Å": 5.98, "neighbours": 4, "spins": "parallel", "J_meV": 4.5}, {"pair": "V–V", "distance_Å": 7.42, "neighbours": 16, "spins": "parallel", "J_meV": 1.6}, {"pair": "V–V", "distance_Å": 8.46, "neighbours": 2, "spins": "parallel", "J_meV": -3.5}, {"pair": "V–V", "distance_Å": 8.46, "neighbours": 2, "spins": "parallel", "J_meV": 0.9}]}, "ground_state": {"method": "r²SCAN", "program": "dft", "energy_above_hull_meV_per_atom": 54, "magnetic_order": "antiferromagnetic"}, "notes_on_the_results": {"notes": ["In this calculation it is a metal.", "All of one atom's couplings add up to: V +190 meV. In such a sum each counts as positive where it favours this order. The model fades them out between 12 and 24 Å, and each sum is of the faded ones, though the chief couplings are given whole. In the model, parallel spins lie 44 meV per spin above this order, with the structure held.", "In the model this order is stable against every small turn, so no spiral, canting or other order lies lower.", "Moments this small change their size as they turn, which the model leaves out, so the temperatures may be wrong by a factor of two or more. Couplings that oppose this order cancel 38% of those that favour it. The Monte Carlo's figure is sensitive to errors in that share.", "The magnons are from linear spin-wave theory without anisotropy. The higher magnons would be broadened by the electrons' spin flips. The model holds these small moments at a fixed size, so its magnons may be far off.", "The response is on a k-mesh of 864 points, with a smearing of 0.1 eV.", "A metal's distant couplings converge slowly. In our test on 142 metals of up to 16 atoms, by the force theorem, a k-mesh 1.5 times as fine, with the couplings faded out by 36 Å, changed the mean-field temperature by a median 1%. It changed those stiffnesses and magnon speeds that we would give as values by a median 3%, and one in ten by over 14%, and it reversed the order's stability against small turns in 9 of the metals.", "The remaining notes are on the crystal's structure and ground state.", "Another structure of this formula, one from OQMD in space group Ama2, lies 9 meV per atom below the crystal."]}, "run_times": {"this_property": ["r²SCAN single point (8 atoms, 150 k-points, spin-polarised, light settings): 12 s on 4 vCPUs (Intel Xeon).", "r²SCAN single point with exchange couplings (8 atoms, 864 k-points, spin-polarised): 9.4 min on 8 vCPUs (Intel Xeon).", "UppASD, classical Heisenberg Monte Carlo temperature scan with the model's ground state and spin waves (4 spins and 3,988 couplings per cell, supercells of some thousands of spins): 6.5 min on 4 vCPUs (Intel Xeon).", "Together these used 1.7 vCPU-hours."]}}